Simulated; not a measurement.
{"formula": "Ag3IBr2", "space_group": "Imm2", "property": "refractive index and optical absorption", "method": {"name": "r²SCAN+rVV10 by independent particles, moved to HSE06's gap, without excitons, local fields, phonons or spin–orbit coupling", "program": "dft", "known_error": "In our tests on 54 crystals with direct gaps over 1.2 eV, it missed the refractive index measured below the gap by 3% on average, while Abbe numbers were about a quarter too high, and absorption near the edge was often only half the measured."}, "notes": ["The onsets share the error of HSE06's gap. In our tests on 80 compounds of Cu or Ag, HSE06 missed the measured gap by 0.35 eV on average, and was usually too narrow.", "The remaining notes are on the crystal's structure and ground state.", "r²SCAN+rVV10 puts Cu's and Ag's filled d levels too high, so such a compound's gap is typically 1 to 2 eV too narrow, and can close.", "With spin–orbit coupling a gap in r²SCAN+rVV10 is usually too narrow, so it needn't be nearer the real one than the gap without."], "caution": "Some of these results are doubtful; see the notes after them.", "structure": {"cell": {"a": 4.54, "b": 13.547, "c": 6.077}, "sites": [["Ag", "2a", 0, 0, 0], ["Ag", "4d", 0, 0.3326, 0.0402], ["I", "2b", 0, 0.5, 0.7721], ["Br", "4d", 0, 0.1713, 0.7766]], "relaxed_in": "r²SCAN+rVV10", "starting_structure": "a calculated one from the Alexandria database"}, "values": {"refractive_index_at_long_wavelengths": 2.05, "electronic_permittivity": 4.19, "refractive_index_at_589_nm": 2.17, "refractive_index_at_589_nm_by_polarisation": {"along a": 2.18, "along b": 2.17, "along c": 2.15}, "birefringence_at_long_wavelengths": 0.022, "birefringence_at_589_nm": 0.024, "abbe_number": null, "onset_of_direct_absorption_at_1_per_μm_eV": 2.4, "onset_above_band_gap_eV": 0.03, "onset_of_direct_absorption_at_10_per_μm_eV": 4.04, "direct_absorption_at_589_nm_per_μm": 0, "efficiency_of_an_ideal_solar_cell_0.5_μm_thick_by_direct_absorption_percent": 14.1}, "measured": ["Measured on Ag3Br2I (phase not stated): refractive index 2.299 (at 589 nm).", "Measured on Ag3Br2I (rock-salt, Fm-3m): refractive index 2.32 (at 546 nm).", "Measured on Ag3Br2I (rock-salt, Fm-3m): refractive index 2.299 (at 589 nm)."], "ground_state": {"method": "r²SCAN+rVV10", "program": "dft", "energy_above_hull_meV_per_atom": 59, "magnetic_order": "none"}, "notes_on_the_results": {"notes": ["Every transition is moved up by 0.86 eV, which makes the least direct gap 2.37 eV, as in HSE06. That is also its band gap.", "The transition across r²SCAN+rVV10's least direct gap, at Γ, is allowed: its Kane energy 2|p|²/m is 2.75 eV, as a mean over polarisations (4.1 along a, 0.00 along b and 4.2 along c). That is summed over the 2 transitions within about 0.03 eV of the lowest. Another strong transition lies only 0.05 eV higher, and isn't counted.", "The polarisations' onsets lie close together: their spread, from where one reaches 1 per μm to where all do, is 0.05 eV.", "Up to 9 eV, the mean ε₂, smoothed by 0.1 eV, has a peak of 2.5 at 5.5 eV.", "The mean index rises by 0.1411 from 656 to 486 nm, for an Abbe number of 8.3, which doesn't count, since the crystal absorbs at or near those wavelengths.", "Sunlight (AM1.5G) offers 7.9 mA/cm² above the band gap of 2.37 eV, of which a film 500 nm thick on a mirror, with no reflection at its front, absorbs 7.4. With only the radiative loss of a perfect absorber with that gap, a film's efficiency would be 14.1%.", "Spin–orbit coupling, which is left out, narrows the least direct gap by 0.16 eV, and may move the onsets by as much."]}, "run_times": {"this_property": ["HSE06 single point with band energies (6 atoms, 48 k-points, bands at 1 k-point): 11 s on 16 vCPUs (AMD EPYC).", "r²SCAN+rVV10 single point with independent-particle optics (6 atoms, 96 k-points, 48-point k-mesh for the optics, 78 bands, k·p interpolation between the k-points): 33 s on 4 vCPUs (AMD EPYC).", "r²SCAN+rVV10 single point with independent-particle optics (6 atoms, 96 k-points, 1 k-point for the optics, 13 empty bands): 21 s on 4 vCPUs (AMD EPYC).", "Together these used 6.5 vCPU-minutes."]}}